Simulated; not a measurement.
{"formula": "BaTiO3", "space_group": "P4mm", "property": "point defect", "of": {"defect": "interstitial Na"}, "method": {"name": "HSE06 supercell at one k-point, with the atoms relaxed from where r²SCAN left them after a search in PBEsol, and corrected for its size, with r²SCAN's changes of energy in a larger supercell of 130 atoms", "program": "VASP 6.6.1, with our DFT code for the band gap and the permittivities, and pydefect 0.10.1 for the correction", "known_error": "This sort of defect wasn't checked systematically, but donors' levels deeper than 0.1 eV were 0.3 eV from measured ones on average, and anion vacancies' 0.5 eV; those tests had no larger supercell and no relaxation in the hybrid. This method failed a later check on impurities of many sorts, though it would have passed without the cases in Ge. It missed 11 of 52 measured levels, and we allowed at most a fifth. With each missed one put at a band edge, it was off by 17% of the gap on average, and a guess of mid-gap by 24%. That leaves out 54 more, which it hadn't settled or hadn't been run for. Of the 33 in hosts other than Ge it missed 2, and was off by 9%, against that guess's 24%."}, "notes": ["Charges from +1 to −1 were calculated, in a supercell of 60 atoms whose images lie 9.8 Å apart. There, at one mean-value k-point, away from Γ, VASP relaxed ten defect structures with PBEsol, and then, with r²SCAN, the best at each charge that the defect held. A relaxation stops, often at its first step in the second functional, once it is predicted to gain under 4 meV more in the first or 8 meV in the second, and that gain is counted. One that runs out of steps may have up to 50 meV left. The size correction (after Kumagai and Oba) uses a static permittivity taken as 21 to over 200 by axis. In our DFT code's perturbation theory with r²SCAN a polar vibration is imaginary, at 129i cm⁻¹, so the crystal has no static permittivity of its own, and that vibration is taken as real and very soft.", "Only its likeliest places were calculated, so a lower one may have been missed. Only the nearest neighbours are listed, so longer bonds may be left out.", "A shallow level's depth isn't the hybrid's own, since the model takes its mass and permittivity from the study in r²SCAN. In such a compound of Ti, HSE06's gap may be too wide as well as too narrow, and the levels' depths err with it.", "The remaining notes are on the crystal's structure and ground state.", "The gap in r²SCAN is typically 20 to 30% too narrow, by our tests."], "caution": "Some of these results are doubtful; see the notes after them.", "values": {"host_band_gap_eV": 3.35, "stable_charges": [1, 0], "transition_levels": [{"charges": "+1/0", "above_valence_band_eV": 3.35, "below_conduction_band_eV": 0.0, "kind": "shallow donor"}]}, "structure": {"cell": {"a": 3.972, "c": 4.113}, "sites": [["Ba", "1a", 0, 0, 0], ["Ti", "1b", 0.5, 0.5, 0.4819], ["O", "1b", 0.5, 0.5, 0.0391], ["O", "2c", 0.5, 0, 0.5222]], "relaxed_in": "r²SCAN", "starting_structure": "a measured one from the Crystallography Open Database"}, "ground_state": {"method": "r²SCAN", "program": "our DFT code", "energy_above_hull_meV_per_atom": 0, "magnetic_order": "none"}, "notes_on_the_results": {"notes": ["By its imaginary polar vibration the perfect crystal would distort at 0 K, and these numbers are for the undistorted form.", "VASP then relaxed the perfect cell and two of the defect's structures in HSE06, on the same lattice. The perfect cell's atoms moved by up to 0.02 Å, which gained 0.09 eV, and the defect's structures were given the same moves beforehand. The valence-band top is the perfect cell's highest level, moved by r²SCAN's step from its k-point to the true top. The gap of 3.35 eV is HSE06's by our DFT code on r²SCAN's structure, plus the 0.04 eV by which relaxing widened it at the cell's k-point.", "With r²SCAN, VASP also relaxed the states that are stable or nearly so in a larger supercell, of 130 atoms whose images lie 12.6 Å apart, and corrected them likewise. That changed their energies by −0.06 eV at +1. HSE06 wasn't run in that cell, and its energies at those charges are given the same changes.", "As the Fermi level rises through the gap, the defect's charge goes from +1 to 0. (+1/0) is shallow: no deeper state of its electron was found, and a hydrogen-like model with a calculated band mass of 0.67 free-electron masses binds it by under 0.01 eV. No negative state was found to be stable in the gap.", "Counting from the valence-band top, the study from r²SCAN's energies, in HSE06's gap of 3.31 eV on r²SCAN's structure, has (+1/0) shallow, under 0.01 eV from the conduction-band bottom by a hydrogen-like model.", "At a charge of +1, it has 4 O at 2.06 Å and 1 Ba at 2.51 Å.", "In HSE06 some of the charge is in a band at a charge of 0, so that state is left out.", "The defect's own relaxation in HSE06 gained 0.04 eV at +1.", "These further numbers aren't settled. A state at a charge of 0 isn't counted, since some of the charge is in a band. If it is counted, then by HSE06's own states, at +1 and 0, (+1/0) lies 0.12 eV inside the conduction band. The energy of so spread an electron depends on the cell. At its one k-point, the perfect crystal's lowest empty level lies 0.29 eV above the conduction-band bottom, and the electron gains up to 0.17 eV by exchange with itself.", "Another form of this crystal is 2 meV per atom lower, so this one may be unstable to a distortion that this supercell can't hold.", "The functionals r²SCAN, HSE06 and DD-RSH-CAM agree that this defect can turn positive (a donor level), and that it is stable at a charge of +1 and 0. A level counts here however deep it is, and needn't dope the crystal. The one level that can be compared is (+1/0): r²SCAN, HSE06 and DD-RSH-CAM make it shallow by the same hydrogen-like model, and differ by under 1% of the gap. These results aren't independent: each hybrid starts from r²SCAN's structures and spins and tries no other charge, and r²SCAN takes HSE06's band edges."]}, "run_times": {"this_property": ["Our DFT code, r²SCAN single point (5 atoms, 128 k-points): 5 s on 4 vCPUs (AMD EPYC).", "Our DFT code, HSE06 single point (5 atoms, 128 k-points): 11 s on 16 vCPUs (AMD EPYC).", "Our DFT code, r²SCAN single point with band energies (5 atoms, 250 k-points, bands at 4 k-points): 5 s on 4 vCPUs (AMD EPYC).", "Our DFT code, r²SCAN DFPT Γ-point phonons, permittivity and Born charges with their ground state (5 atoms, 250 k-points, further k-points of its own for the field's response): 31 s on 4 vCPUs (Intel Xeon).", "pydefect, finite-size charge corrections, 14 runs: 2 to 4 s each on 4 vCPUs, summing to 43 s.", "Its runs, timed or not, include those on the perfect crystal, and the semilocal search for the defect's structures."]}}